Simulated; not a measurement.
{"formula": "La5Y3As8", "space_group": "R-3m", "property": "relaxed structure and formation energy", "method": {"name": "r²SCAN+rVV10", "program": "dft"}, "notes": ["A learned potential took the relaxation's first steps, and DFT finished it. No distortion of lower symmetry was looked for, except any that an order of spins or orbitals brings, so the crystal may be unstable against one.", "The hull is built from a list of measured and predicted phases of these elements, in the same method. Most of those were relaxed by a learned potential and then loosely by DFT, which in a few left the potential's cell as it was.", "In our tests the cohesive energies of 22 transition metals missed by 0.4 eV per atom on average, and a compound carries its elements' errors in proportion.", "A label such as La1 counts that element's sites, in the structure's order.", "Our list of phases has no other structure of this formula, so none was compared."], "caution": "Some of these results are doubtful; see the notes after them.", "structure": {"cell": {"a": 8.542, "c": 20.905}, "sites": [["La", "3a", 0, 0, 0], ["La", "3b", 0, 0, 0.5], ["La", "9d", 0.5, 0, 0.5], ["Y", "9e", 0.5, 0, 0], ["As", "6c", 0, 0, 0.2543], ["As", "18h", 0.1636, 0.8364, 0.5864]], "relaxed_in": "r²SCAN+rVV10", "before_relaxation": {"source": "a calculated one from the Alexandria database", "space_group": "R-3m", "cell": {"a": 8.57, "c": 20.972}, "sites": [["La", "3a", 0, 0, 0], ["La", "3b", 0, 0, 0.5], ["La", "9d", 0.5, 0, 0.5], ["Y", "9e", 0.5, 0, 0], ["As", "6c", 0, 0, 0.2541], ["As", "18h", 0.1638, 0.8362, 0.5862]]}}, "values": {"formation_energy_eV_per_atom": -1.815, "energy_above_hull_meV_per_atom": 18, "cohesive_energy_eV_per_atom": 5.48, "band_gap_eV": 0.0, "states_at_fermi_level_per_eV_per_atom": 0.05, "unenhanced_sommerfeld_coefficient_mJ_per_K2_per_mol_of_atoms": 0.12, "density_g_per_cm3": 5.89, "volume_Å3_per_atom": 27.52, "magnetic_order": "none", "dimensions_of_bonding": 3, "is_polar": false, "nearest_neighbours_Å": {"Y–As": 2.96, "La–As": 3.02}, "neighbours": {"La1": "6 As at 3.02 Å [LaAs₆ octahedron]", "La2": "6 As at 3.02 Å [LaAs₆ octahedron]", "La3": "6 As at 3.07 Å [LaAs₆ octahedron]", "Y": "6 As (4 at 2.96 and 2 at 2.97 Å) [YAs₆ octahedron]", "As1": "3 Y at 2.97 Å and 3 La at 3.07 Å", "As2": "2 Y at 2.96 Å and 4 La (2 at 3.02 and 2 at 3.07 Å)"}, "lowest_mixture_of_other_formulas": [{"formula": "LaAs", "space_group": "Fm-3m", "share_of_atoms": 0.625, "formation_energy_eV_per_atom": -1.834, "structure_is_from": "the Materials Project"}, {"formula": "YAs", "space_group": "Fm-3m", "share_of_atoms": 0.375, "formation_energy_eV_per_atom": -1.831, "structure_is_from": "the Materials Project"}], "energy_above_that_mixture_meV_per_atom": 18}, "notes_on_the_results": {"notes": ["The states at the Fermi level are averaged over about 0.1 eV. Its bands overlap so little that this average may be what gives it most of them, so they and the Sommerfeld coefficient are only rough.", "Through their 6 As, La1 and La2 each share edges with 6 La and 6 Y, and corners with 6 La (La–As–La 177°). Through its 6 As, La3 shares edges with 8 La and 4 Y, and corners with 6 Y. Through its 6 As, Y shares edges with 8 La and 4 Y, and corners with 6 La.", "The formation energy is relative to double hcp La, hcp Y (ferromagnetic in r²SCAN+rVV10, unlike the real metal; the moments lower that metal by about 40 meV per Y atom) and grey As.", "The relaxed crystal is itself among the listed phases, one from Alexandria.", "No moments survive from a start with parallel spins.", "It has no gap, as the valence and conduction bands overlap, by at least 0.07 eV.", "Its bands, in r²SCAN+rVV10, touch or overlap only slightly, and that functional can close a real gap."], "on_the_method": {"known_error": "On compounds with a large volume per atom in our tests, it missed measured formation enthalpies by 0.06 eV per atom and volumes by 1.7% on average. Its competing phases and elements may have used any of our builds. Put on one zero, their energies agreed within 0.13 meV per atom in nine of ten, but about one magnetic run in fifty ended in another state."}}, "run_times": {"relaxation_and_ground_state": ["The learned potential PET-MAD, first guess at the structure, which DFT may not use (16 atoms): 13 s on 4 vCPUs (AMD EPYC).", "r²SCAN+rVV10 single point, 4 runs (16 atoms): from 11 s (3×3×3 k-mesh, light settings) to 27 s (3×3×3 k-mesh, spin-polarised) on 4 vCPUs (AMD EPYC), summing to 77 s.", "r²SCAN+rVV10 single point, 2 runs (16 atoms): 10 s (128 k-points) and 10 s (6×6×6 k-mesh) on 16 vCPUs (AMD EPYC).", "r²SCAN+rVV10 relaxation (16 atoms, 50 k-points, 4 steps): 11 s on 16 vCPUs (AMD EPYC).", "r²SCAN+rVV10 single point with band energies, 4 runs (16 atoms, 5×5×5 k-mesh): from 11 s (bands at 15 k-points) to 35 s (bands at 191 k-points) on 16 vCPUs (AMD EPYC), summing to 84 s.", "Together these used 37 vCPU-minutes."]}}